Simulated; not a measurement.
{"formula": "Li2CaThTe4", "space_group": "P2/m", "property": "spin–orbit splittings at the band edges", "method": {"name": "r²SCAN with spin–orbit coupling", "program": "dft", "known_error": "In our tests on 11 semiconductors with no atom heavier than tellurium, r²SCAN's split-off energies were typically 5% under the measured ones (in Carrier and Wei, arXiv:cond-mat/0403409), while its gaps are usually too narrow, and its spin splittings have had only one test against measurement (Sakano et al., arXiv:1205.3005)."}, "notes": ["The bands, and so the gap, were made self-consistent with spin–orbit coupling, with no atom moved.", "The crystal has an inversion, which with time reversal keeps every level twofold, so no band's spins are split.", "The remaining notes are on the crystal's structure and ground state.", "The gap in r²SCAN+rVV10 is typically 20 to 30% too narrow, by our tests.", "With spin–orbit coupling a gap in r²SCAN+rVV10 is usually too narrow, so it needn't be nearer the real one than the gap without."], "values": {"r²SCAN_gap_without_the_coupling_eV": 1.33, "r²SCAN_gap_with_the_coupling_eV": 1.16, "valence_top_at": "Γ", "conduction_bottom_at": "Γ", "valence_spin_splitting_meV": 0, "valence_spin_splitting_coefficient_α_eV_Å": 0, "conduction_spin_splitting_meV": 0, "conduction_spin_splitting_coefficient_α_eV_Å": 0}, "structure": {"cell": {"a": 7.447, "b": 4.463, "c": 7.626, "beta": 109.39}, "sites": [["Li", "1a", 0, 0, 0], ["Li", "1f", 0, 0.5, 0.5], ["Ca", "1e", 0.5, 0.5, 0], ["Th", "1g", 0.5, 0, 0.5], ["Te", "2m", 0.2422, 0, 0.7451], ["Te", "2n", 0.2389, 0.5, 0.2511]], "relaxed_in": "r²SCAN+rVV10", "starting_structure": "a calculated one from the Alexandria database"}, "ground_state": {"method": "r²SCAN+rVV10", "program": "dft", "energy_above_hull_meV_per_atom": 20, "magnetic_order": "none"}, "notes_on_the_results": {"notes": ["Without the coupling, neither edge is a threefold level that lies clear of the other bands, so no split-off energy is given."]}, "run_times": {"this_property": ["r²SCAN single point, 2 runs (8 atoms): 14 s (45 k-points) and 23 s (168 k-points) on 4 vCPUs (Intel Xeon).", "r²SCAN single point with band energies, 2 runs (8 atoms, 45 k-points): 15 s (bands at 11 k-points) and 27 s (bands at 108 k-points) on 4 vCPUs (Intel Xeon).", "r²SCAN+SOC single point with band energies (8 atoms, 45 k-points, with a search for the band edges over many further k-points): 9 s on 16 vCPUs (Intel Xeon).", "Together these used 7.7 vCPU-minutes."]}}